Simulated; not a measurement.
{"formula": "Hf2Co3Al", "space_group": "P6_3/mmc", "property": "plasma frequency and Fermi velocity", "method": {"name": "r²SCAN", "program": "The DFT code and BoltzTraP2 26.3.1", "known_error": "In our tests on 28 metals, its plasma frequencies missed the measured ones by 13% in the median and were mostly too high, most of all in the magnets Fe and FeSn, at 1.7 and 2.6 times the measured."}, "notes": ["BoltzTraP2 interpolated the bands from 1872 irreducible k-points. The sums over the Fermi surface are at 300 K, without spin–orbit coupling, averaged over magnetic domains. The plasma frequency is Drude's, unscreened. All electrons are taken to have one mean free path λ, which isn't calculated. Correlations that make electrons heavier are left out.", "These are the figures of the magnetic order that is given, and can change much with that order.", "The remaining notes are on the crystal's structure and ground state.", "r²SCAN puts the magnetic metals Cr, Fe and Co too low in energy beside many of their compounds, so one that has been made can seem unstable, most of all where that element is among its competing phases."], "caution": "The crystal's structure or ground state is in some doubt; see the notes after the results.", "structure": {"cell": {"a": 5.029, "c": 7.593}, "sites": [["Hf", "4f", "1/3", "2/3", 0.0599], ["Co", "6h", 0.8279, 0.6558, 0.25], ["Al", "2a", 0, 0, 0]], "relaxed_in": "r²SCAN", "starting_structure": "a calculated one from the Alexandria database"}, "values": {"plasma_frequency_eV": 2.94, "rms_fermi_velocity_1e5_m_per_s": 2.34, "resistivity_times_mean_free_path_1e-16_ohm_m2": 14.5, "lowest_plasma_frequency_eV": 2.44, "highest_plasma_frequency_eV": 3.76, "resistivity_times_mean_free_path_along_best_axis_1e-16_ohm_m2": 9.65, "resistivity_times_mean_free_path_along_worst_axis_1e-16_ohm_m2": 19.3}, "ground_state": {"method": "r²SCAN", "program": "dft", "energy_above_hull_meV_per_atom": 141, "magnetic_order": "antiferromagnetic", "kind_of_order_is_decided_in_this_method": false}, "notes_on_the_results": {"notes": ["The plasma frequency is 2.44 eV in the ab plane and 3.76 along c, with a root mean square of 2.94. On their own k-mesh, these sums have 0.84 states per eV and atom at the Fermi level.", "The resistivity times λ is 19.3 × 10⁻¹⁶ Ω m² in the ab plane and 9.65 along c, with a harmonic mean of 14.5.", "The remaining notes are on the crystal's structure and ground state.", "The magnetic order is undecided, since the lowest states are too close to rank with confidence. DFT often gives a metal weak moments that the real one lacks, so this one's may not be real."]}, "run_times": {"this_property": ["r²SCAN single point with band energies, 22 runs (24 atoms, 350 k-points, spin-polarised): from 96 s (bands at 52 k-points) to 3.9 min (bands at 160 k-points) on 16 vCPUs, summing to 52 min.", "BoltzTraP2, band interpolation and Boltzmann transport, 5 runs (24 atoms, 32 bands): from 4 s (52 irreducible k-points) to 31 s (1,872 irreducible k-points) on 4 vCPUs (AMD EPYC), summing to 55 s.", "Together these used 14 vCPU-hours."]}}